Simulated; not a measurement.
{"formula": "Sc2(SeO3)(SeO4)(TeO3)", "space_group": "P2_1/c", "property": "surface energy and band edges", "of": {"face": "(0 0 1)", "termination": "O, with O at 0.52 Å, Se at 1.13 Å and Te at 1.71 Å beneath it as cut"}, "method": {"name": "r²SCAN on a slab, with HSE06 for the band edges that are marked so", "program": "dft", "known_error": "In our tests on ten faces, ionisation energies were on average 0.4 eV off in HSE06 and 0.8 in r²SCAN, and up to 1.1 and 1.7 too low (MgO), and seven faces' affinities 0.3 and 0.4 eV off on average, and up to 0.9 and 1.2; the surface energy is untested."}, "notes": ["The band edges are the crystal's own, and leave out the face's states in the gap.", "The cut isn't flat, but goes round some atoms.", "The cut breaks 5.5 Sc–O (2.14 to 2.23 Å) bonds per nm², for the two new faces together.", "The slab is bare and stoichiometric. A learned potential (PET-OMat) chose its cut and starting positions, from which r²SCAN relaxed it, with its middle held. A reconstruction may have been missed.", "The values leave out spin–orbit coupling.", "The remaining notes are on the crystal's structure and ground state.", "The gap in r²SCAN is typically 20 to 30% too narrow, by our tests."], "caution": "Some of these results are doubtful; see the notes after them.", "values": {"surface_energy_J_per_m2": 0.41, "ionisation_energy_eV": 7.86, "electron_affinity_eV": 3.58, "ionisation_energy_hse06_eV": 8.51, "electron_affinity_hse06_eV": 3.13, "gap_at_face_eV": 4.08, "filled_surface_states_above_valence_top_eV": 0.2, "tensile_surface_stress_averaged_over_directions_N_per_m": 0.4, "outer_atoms_move_out_from_slab_middle_A": {"O": -0.62}}, "structure": {"cell": {"a": 6.549, "b": 11.065, "c": 12.488, "beta": 100.95}, "sites": [["Sc", "4e", 0.1944, 0.1541, 0.4091], ["Sc", "4e", 0.2506, 0.6979, 0.5308], ["Te", "4e", 0.3265, 0.5225, 0.1712], ["Se", "4e", 0.1256, 0.652, 0.7811], ["Se", "4e", 0.2974, 0.1086, 0.0429], ["O", "4e", 0.0765, 0.1927, 0.0044], ["O", "4e", 0.0665, 0.5246, 0.8356], ["O", "4e", 0.0922, 0.2213, 0.7687], ["O", "4e", 0.1474, 0.6457, 0.0986], ["O", "4e", 0.2432, 0.5206, 0.4725], ["O", "4e", 0.2691, 0.7372, 0.8737], ["O", "4e", 0.2682, 0.6198, 0.689], ["O", "4e", 0.3071, 0.0793, 0.5527], ["O", "4e", 0.4247, 0.189, 0.9573], ["O", "4e", 0.4367, 0.1101, 0.3401]], "relaxed_in": "r²SCAN", "starting_structure": "a measured one from the Crystallography Open Database", "slab": {"atoms": 120, "thickness_A": 24.5, "surface_cell": {"a": 6.55, "b": 11.07, "gamma": 90.0}}}, "ground_state": {"method": "r²SCAN", "program": "dft", "energy_above_hull_meV_per_atom": 21, "magnetic_order": "none"}, "notes_on_the_results": {"notes": ["Relaxing moves O atoms by up to 1.1 Å, so the values are of a face that has rearranged, and may no longer end as it was cut."]}, "run_times": {"this_property": ["The learned potential PET-OMat, first guess at the structure, which DFT may not use (60 atoms): 21 s on 4 vCPUs (AMD EPYC).", "The learned potential PET-OMat, screening and relaxations of candidate slabs, 4 runs: from 3.7 min (at most 128 atoms, 1 face) to 20 min (at most 128 atoms, 9 faces) on 16 vCPUs, summing to 38 min.", "r²SCAN relaxation in a fixed cell, 6 runs (cell with vacuum): from 28 s (60 atoms, 6 k-points, 7 steps) to 3.7 min (180 atoms, 4 k-points, 7 steps) on 16 vCPUs, summing to 13 min.", "r²SCAN single point, 12 runs: from 18 s (60 atoms, 16 k-points) to 2.0 min (180 atoms, 4 k-points, cell with vacuum) on 16 vCPUs, summing to 11 min.", "r²SCAN single point with band energies, 4 runs: from 16 s (60 atoms, 12 k-points, bands at 1 k-point) to 7.0 min (180 atoms, 4 k-points, bands at 12 k-points, cell with vacuum) on 16 vCPUs, summing to 13 min.", "r²SCAN single point with band energies (60 atoms, 6 k-points, bands at 1 k-point): 30 s on 4 vCPUs (Intel Xeon).", "HSE06 single point with band energies (60 atoms, 6 k-points, bands at 5 k-points): 62 s on 32 vCPUs (Intel Xeon).", "HSE06 single point, 3 runs (cell with vacuum): from 2.6 min (60 atoms, 4 k-points) to 5.3 min (120 atoms, 2 k-points) on 16 vCPUs (Intel Xeon), summing to 12 min.", "Together these used 24 vCPU-hours.", "These runs were for 3 cuts of its faces together."]}}